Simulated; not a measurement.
{"material": "amorphous AlTaO₄ on 4H-SiC", "family": "amorphous insulators on GaN and silicon carbide", "design": {"channel": "4H-SiC", "host": "Al", "guest": "Ta", "share": 0.5, "nitrogen": 0}, "what": "one cell of amorphous AlTaO₄", "formula": "Al18Ta18O72", "method": "Quenched from the melt with the learned potential PET-MAD, which also gave the vibrations, and relaxed with its cell in r²SCAN (our DFT code). The gap with vibrations is from one snapshot, so its difference from the gap at rest is noisy. A gap is at Γ. It passes over one filled level for every 20 anions, and up to as many empty ones that are spread over fewer than ten atoms. The optical permittivity is from r²SCAN in VASP.", "check_against_measurements": {"summary": "Barriers for holes were compared with 18 photoemission values from three groups, mostly of simple oxides on GaN. A change of insulator within one group's values was 0.63 eV off, against 1.03 eV for predicting no change, but among the metal oxides alone it was hardly better than predicting no change. Barriers for electrons failed the same check (1.6 eV off, no better than no change), and oxynitrides, the interface's own dipole and the other properties are unchecked.", "properties": {"barrier for holes": {"bar": "missed, with an error in a change of 0.63 eV, where 0.5 was allowed and predicting no change gives 1.03", "least_change_taken_as_resolved": "0.65 eV"}}, "failed": {"barrier for electrons": "an error in a change of 1.63 eV, against a bar of 0.50 and 1.60 for predicting no change"}}, "known_limit": "Against 12 measured cases on GaN and SiC, ten of this method's conduction edges were within about 0.8 eV, as often high as low. MgO's was about 3 eV too low, and that of an oxide of Al and Ti 1.5 eV too high. So a change in the barrier for electrons between insulators was no better than predicting none.", "caveats": ["By our own rule, a cell is partly crystallised if its cations' strongest Bragg peak is over half a perfect crystal's. Glassy ones have 0.15 to 0.4 of it, and some lie between.", "The hybrid's gaps of these glasses can miss those of real films by about 2 eV either way. Silica's is 9.9 eV against a measured 8.9 (Afanas'ev and Stesmans, 2000), and MgO's barriers on GaN are 2.3 eV for holes and 0.1 for electrons, against a measured 1.2 and 2.8 (Supardan and colleagues, 2019)."], "quench_ps": 13.8, "partly_crystallised": false, "density_g_cm3": 5.367, "optical_permittivity_zz": 3.263, "gap_ev": {"r2scan": 4.123, "hse06": 5.279, "dielectric_dependent_pbe0": 6.609, "dielectric_dependent_pbe0_with_vibrations": 6.359}, "cations": {"Al": {"anions_around": 4.333, "median_bond_angstrom": 1.781}, "Ta": {"anions_around": 5.667, "median_bond_angstrom": 1.963}}, "largest_force_left_ev_angstrom": 0.033, "structure_from_learned_potential": {"lattice_angstrom": [[11.479, 0.0, 0.0], [0.0, 11.479, 0.0], [0.0, 0.0, 11.479]], "sites_fractional": [["Ta", 0.7658, 0.6503, 0.4781], ["Al", 0.4887, 0.7456, 0.4401], ["Ta", 0.9034, 0.8324, 0.6779], ["O", 0.2657, 0.0104, 0.3197], ["Al", 0.0537, 0.0078, 0.5383], ["O", 0.2409, 0.5003, 0.2255], ["Al", 0.1453, 0.2455, 0.0461], ["O", 0.4691, 0.6776, 0.8251], ["O", 0.4335, 0.1585, 0.426], ["O", 0.1114, 0.3862, 0.0888], ["O", 0.24, 0.6923, 0.7588], ["Ta", 0.8378, 0.5184, 0.2417], ["O", 0.5236, 0.3202, 0.5879], ["O", 0.927, 0.9088, 0.5171], ["O", 0.7596, 0.509, 0.3831], ["O", 0.7787, 0.7506, 0.6105], ["O", 0.8686, 0.3397, 0.2514], ["O", 0.4205, 0.8858, 0.4151], ["Al", 0.6528, 0.5538, 0.0689], ["Ta", 0.097, 0.5397, 0.1388], ["Al", 0.2606, 0.9109, 0.4537], ["Al", 0.1523, 0.3874, 0.5438], ["O", 0.4688, 0.2567, 0.0752], ["O", 0.1533, 0.7006, 0.1666], ["Ta", 0.0178, 0.1103, 0.7909], ["O", 0.4128, 0.0574, 0.9256], ["O", 0.6001, 0.0912, 0.8058], ["Al", 0.1574, 0.7885, 0.6675], ["Ta", 0.227, 0.8129, 0.0676], ["O", 0.3302, 0.9305, 0.0947], ["O", 0.002, 0.5359, 0.2758], ["O", 0.9722, 0.0058, 0.9084], ["O", 0.31, 0.4776, 0.8964], ["O", 0.9273, 0.5345, 0.0788], ["O", 0.2718, 0.8045, 0.5677], ["Ta", 0.3171, 0.5228, 0.3648], ["O", 0.0374, 0.7279, 0.586], ["Ta", 0.5997, 0.235, 0.7023], ["O", 0.5769, 0.7008, 0.0593], ["Ta", 0.4061, 0.7757, 0.7119], ["Ta", 0.7751, 0.0258, 0.2723], ["O", 0.0626, 0.9178, 0.6964], ["O", 0.93, 0.9835, 0.2552], ["O", 0.9148, 0.4596, 0.8412], ["O", 0.7242, 0.341, 0.7205], ["Ta", 0.9164, 0.6058, 0.9218], ["Ta", 0.4168, 0.3617, 0.9528], ["O", 0.043, 0.4104, 0.6454], ["O", 0.3297, 0.915, 0.7607], ["O", 0.3196, 0.6856, 0.9988], ["O", 0.2116, 0.0289, 0.5485], ["Ta", 0.1103, 0.0337, 0.2557], ["O", 0.4043, 0.6568, 0.3505], ["O", 0.7217, 0.8931, 0.1775], ["O", 0.8752, 0.2984, 0.5249], ["O", 0.6915, 0.1372, 0.6044], ["O", 0.8983, 0.7812, 0.0228], ["O", 0.0541, 0.1013, 0.4083], ["O", 0.8326, 0.1313, 0.3998], ["O", 0.0335, 0.1861, 0.2151], ["O", 0.4172, 0.1289, 0.6775], ["Al", 0.2315, 0.6073, 0.8858], ["O", 0.8084, 0.945, 0.7421], ["O", 0.7377, 0.1491, 0.1802], ["Al", 0.2707, 0.139, 0.6388], ["Ta", 0.7288, 0.7874, 0.057], ["Al", 0.006, 0.8906, 0.9978], ["O", 0.6361, 0.719, 0.4134], ["O", 0.5019, 0.3121, 0.8314], ["O", 0.0804, 0.3404, 0.4146], ["O", 0.6889, 0.8809, 0.9351], ["O", 0.0426, 0.2227, 0.9354], ["O", 0.5397, 0.8913, 0.7385], ["Al", 0.6673, 0.9537, 0.8005], ["Ta", 0.9679, 0.2456, 0.3565], ["Al", 0.4654, 0.6445, 0.9698], ["O", 0.9339, 0.7184, 0.8015], ["O", 0.9621, 0.1022, 0.6227], ["O", 0.9127, 0.2427, 0.7705], ["O", 0.1151, 0.8775, 0.3935], ["O", 0.5145, 0.4998, 0.0097], ["O", 0.2222, 0.5152, 0.4946], ["O", 0.0925, 0.9228, 0.1272], ["O", 0.0938, 0.5929, 0.9587], ["O", 0.2098, 0.1258, 0.1284], ["O", 0.4813, 0.7104, 0.5847], ["Al", 0.8294, 0.1504, 0.5539], ["Al", 0.767, 0.2922, 0.1361], ["Al", 0.4478, 0.0189, 0.7801], ["Ta", 0.3723, 0.1138, 0.0642], ["O", 0.2842, 0.2523, 0.9737], ["O", 0.4102, 0.3956, 0.3864], ["O", 0.4785, 0.0657, 0.1881], ["O", 0.7506, 0.6443, 0.176], ["O", 0.267, 0.2811, 0.5661], ["O", 0.8092, 0.2917, 0.9974], ["Al", 0.92, 0.3133, 0.9078], ["Al", 0.0025, 0.7898, 0.4483], ["O", 0.1345, 0.8289, 0.9369], ["O", 0.8192, 0.5321, 0.5975], ["Al", 0.4096, 0.2911, 0.4976], ["O", 0.7527, 0.6127, 0.9558], ["Ta", 0.4726, 0.0305, 0.3436], ["Ta", 0.8785, 0.397, 0.6606], ["O", 0.631, 0.005, 0.3678], ["O", 0.1694, 0.1399, 0.7541], ["O", 0.8888, 0.7064, 0.3884], ["O", 0.705, 0.4342, 0.1512]]}, "structure_after_r2scan": {"lattice_angstrom": [[11.131, -0.133, -0.102], [-0.133, 11.47, 0.302], [-0.102, 0.302, 11.871]], "sites_fractional": [["Ta", 0.7748, 0.6473, 0.4794], ["Al", 0.4933, 0.7493, 0.4454], ["Ta", 0.9038, 0.8328, 0.6804], ["O", 0.2807, 0.0187, 0.3296], ["Al", 0.0476, 0.0297, 0.5377], ["O", 0.2517, 0.4975, 0.2157], ["Al", 0.1371, 0.235, 0.0591], ["O", 0.4759, 0.6696, 0.8196], ["O", 0.4478, 0.1684, 0.4258], ["O", 0.1101, 0.3792, 0.0936], ["O", 0.2409, 0.6997, 0.7637], ["Ta", 0.8366, 0.5076, 0.238], ["O", 0.52, 0.325, 0.5883], ["O", 0.9379, 0.9181, 0.5186], ["O", 0.7729, 0.5136, 0.3799], ["O", 0.7833, 0.7562, 0.6014], ["O", 0.8684, 0.3321, 0.2378], ["O", 0.4278, 0.891, 0.4275], ["Al", 0.652, 0.5491, 0.0676], ["Ta", 0.0992, 0.533, 0.1329], ["Al", 0.2674, 0.915, 0.4624], ["Al", 0.1405, 0.3827, 0.5314], ["O", 0.4933, 0.2444, 0.0477], ["O", 0.1619, 0.6941, 0.1628], ["Ta", 0.0132, 0.1056, 0.7884], ["O", 0.3949, 0.047, 0.9251], ["O", 0.5939, 0.0892, 0.8134], ["Al", 0.1769, 0.8323, 0.6949], ["Ta", 0.2368, 0.8087, 0.0674], ["O", 0.3432, 0.9226, 0.1094], ["O", 0.0051, 0.5306, 0.2676], ["O", 0.9669, 0.0083, 0.9142], ["O", 0.3065, 0.4814, 0.8994], ["O", 0.9238, 0.5299, 0.0768], ["O", 0.2789, 0.8137, 0.5791], ["Ta", 0.3147, 0.5296, 0.3563], ["O", 0.0513, 0.7572, 0.6117], ["Ta", 0.5899, 0.2321, 0.7031], ["O", 0.5734, 0.6941, 0.0546], ["Ta", 0.4123, 0.7715, 0.7081], ["Ta", 0.7704, 0.0133, 0.2702], ["O", 0.0557, 0.9417, 0.7147], ["O", 0.9325, 0.9793, 0.2656], ["O", 0.9166, 0.4562, 0.843], ["O", 0.7155, 0.3381, 0.733], ["Ta", 0.9118, 0.5964, 0.9199], ["Ta", 0.4168, 0.3591, 0.9434], ["O", 0.0392, 0.4035, 0.637], ["O", 0.3145, 0.9087, 0.7591], ["O", 0.3234, 0.6887, 0.9912], ["O", 0.2085, 0.03, 0.5536], ["Ta", 0.119, 0.019, 0.2555], ["O", 0.3983, 0.6701, 0.3575], ["O", 0.721, 0.8914, 0.1709], ["O", 0.8401, 0.311, 0.5344], ["O", 0.6801, 0.1361, 0.6093], ["O", 0.898, 0.7792, 0.0252], ["O", 0.0653, 0.0962, 0.3965], ["O", 0.8336, 0.1357, 0.3987], ["O", 0.042, 0.1763, 0.2008], ["O", 0.4141, 0.1271, 0.6807], ["Al", 0.2294, 0.6114, 0.8857], ["O", 0.8092, 0.9494, 0.7385], ["O", 0.7408, 0.1425, 0.1809], ["Al", 0.2663, 0.1447, 0.6377], ["Ta", 0.7282, 0.7862, 0.0561], ["Al", 0.0074, 0.8918, 0.0017], ["O", 0.6411, 0.718, 0.4128], ["O", 0.4812, 0.3132, 0.8166], ["O", 0.0604, 0.3292, 0.4129], ["O", 0.6871, 0.8804, 0.9334], ["O", 0.0446, 0.2186, 0.9381], ["O", 0.5339, 0.8948, 0.7416], ["Al", 0.6689, 0.9577, 0.8015], ["Ta", 0.9687, 0.2288, 0.3345], ["Al", 0.4659, 0.6361, 0.9608], ["O", 0.9244, 0.7194, 0.8057], ["O", 0.9584, 0.1205, 0.6139], ["O", 0.9085, 0.239, 0.7729], ["O", 0.1308, 0.8713, 0.3862], ["O", 0.5163, 0.4924, 0.0028], ["O", 0.2072, 0.5117, 0.4724], ["O", 0.0931, 0.9157, 0.1318], ["O", 0.0932, 0.5948, 0.9613], ["O", 0.2193, 0.1124, 0.1321], ["O", 0.4874, 0.7096, 0.5877], ["Al", 0.8161, 0.1592, 0.5471], ["Al", 0.7584, 0.2875, 0.1276], ["Al", 0.4361, 0.0149, 0.7866], ["Ta", 0.38, 0.1101, 0.0603], ["O", 0.2838, 0.251, 0.9885], ["O", 0.4165, 0.4093, 0.3859], ["O", 0.4811, 0.0785, 0.1953], ["O", 0.7502, 0.6371, 0.1703], ["O", 0.2632, 0.2805, 0.5528], ["O", 0.8048, 0.292, 0.9951], ["Al", 0.9185, 0.3048, 0.9057], ["Al", 0.0182, 0.7992, 0.467], ["O", 0.1386, 0.8392, 0.9422], ["O", 0.8118, 0.5354, 0.6037], ["Al", 0.412, 0.2972, 0.49], ["O", 0.7471, 0.6078, 0.9535], ["Ta", 0.4686, 0.0399, 0.3462], ["Ta", 0.87, 0.3925, 0.661], ["O", 0.6341, 0.9967, 0.3677], ["O", 0.1675, 0.1498, 0.7509], ["O", 0.91, 0.7086, 0.4082], ["O", 0.6963, 0.4256, 0.1513]]}, "run_times": ["r²SCAN and HSE06 on the channel's crystal in our DFT code (8 atoms): 8 s on 16 vCPUs (Intel Xeon).", "melt, quench and vibrations of the glass with PET-MAD, 6 runs (108 atoms): 1,697 to 1,790 s each on 4 vCPUs (AMD EPYC).", "r²SCAN relaxation of the glass in our DFT code, 6 runs (108 atoms): 125 to 575 s each on 16 vCPUs (AMD EPYC).", "levels of the glass in our DFT code, once with HSE06 and twice with dielectric-dependent PBE0, 6 runs (108 atoms): 189 to 618 s each on 16 vCPUs (AMD EPYC, Intel Xeon).", "melt and quench of the insulator on the channel with PET-MAD, 10 runs (282 atoms): 605 to 2,704 s each on 16 vCPUs (AMD EPYC, Intel Xeon).", "r²SCAN relaxation of the stack in our DFT code, 10 runs (378 atoms): 206 to 705 s each on 16 vCPUs (AMD EPYC, Intel Xeon)."]}